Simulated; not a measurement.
{"formula": "TlRuO3", "space_group": "R-3", "property": "band gap", "method": {"name": "HSE06, without phonons or spin–orbit coupling", "program": "dft", "known_error": "In our one test on a magnet of a 4d or 5d metal HSE06's gap was about 2 eV wider than the measured one, and in 44 magnetic insulators of 3d metals it missed by 0.7 eV on average."}, "notes": ["HSE06's band edges were sought on its k-mesh, at points where the ground state's bands lie at or near their edges, and where its own levels pointed to a narrower gap. So a place that symmetry doesn't fix is usually taken from those bands, and is only rough.", "HSE06 with spin–orbit coupling isn't set up here for magnets.", "Spin–orbit coupling, which is left out, may change this gap.", "Coordinates of k are in the reciprocal axes of the conventional cell.", "The remaining notes are on the crystal's structure and ground state.", "The magnetic orders were compared without spin–orbit coupling, which is strong on Ru, and can change which is lowest.", "r²SCAN+rVV10 can choose the wrong magnetic order, or give one to a crystal that really has none."], "caution": "Some of these results are doubtful; see the notes after them.", "values": {"band_gap_eV": 0.99, "gap_type": "indirect", "valence_top_at": "Γ", "conduction_bottom_at": "near k = (0.62, −0.26, 0.02)", "least_direct_gap_eV": 1.12, "least_direct_gap_at": "Γ", "band_gap_with_spin_orbit_eV": null}, "structure": {"cell": {"a": 5.26, "c": 19.741}, "sites": [["Tl", "6c", 0, 0, 0.1251], ["Ru", "6c", 0, 0, 0.3335], ["O", "18f", 0.0002, 0.3848, 0.9466]], "relaxed_in": "r²SCAN+rVV10", "starting_structure": "a calculated one from the Alexandria database"}, "ground_state": {"method": "r²SCAN+rVV10", "program": "dft", "energy_above_hull_meV_per_atom": 27, "band_gap_eV": 0.53, "band_gap_with_spin_orbit_eV": 0.48, "magnetic_order": "antiferromagnetic"}, "notes_on_the_results": {"notes": ["HSE06 can hold up moments and open a false gap in a compound of a 4d or 5d metal that is really a metal, as many ruthenates and molybdates are.", "The remaining notes are on the crystal's structure and ground state.", "Learned potentials relaxed some other structures of this formula and put them higher, and DFT didn't calculate them, so one may still be lower."]}, "run_times": {"this_property": ["HSE06 single point with band energies (10 atoms, 48 k-points, bands at 10 k-points, spin-polarised): 98 s on 16 vCPUs (Intel Xeon).", "PBEsol+U single point (10 atoms, 18 k-points, spin-polarised): 4 s on 4 vCPUs (Intel Xeon).", "HSE06 single point (10 atoms, 48 k-points, spin-polarised): 40 s on 16 vCPUs (Intel Xeon).", "Together these used 37 vCPU-minutes."]}}